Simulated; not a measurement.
{"formula": "Cs2KTe3", "space_group": "Cmcm", "property": "relaxed structure and formation energy", "method": {"name": "r²SCAN+rVV10", "program": "dft"}, "notes": ["A learned potential took the relaxation's first steps, and DFT finished it. No distortion of lower symmetry was looked for, except any that an order of spins or orbitals brings, so the crystal may be unstable against one.", "The values with spin–orbit coupling rest on a further run, with no atom moved. All the others leave it out.", "The hull is built from a list of measured and predicted phases of these elements, in the same method. Most of those were relaxed by a learned potential and then loosely by DFT, which in a few left the potential's cell as it was.", "A label such as Te1 counts that element's sites, in the structure's order.", "The formation energy is relative to bcc Cs, bcc K and trigonal Te.", "Our list of phases has no other structure of this formula, so none was compared."], "values": {"formation_energy_eV_per_atom": -0.994, "energy_above_hull_meV_per_atom": 79, "cohesive_energy_eV_per_atom": 2.66, "band_gap_eV": 0.0, "states_at_fermi_level_per_eV_per_atom": null, "unenhanced_sommerfeld_coefficient_mJ_per_K2_per_mol_of_atoms": null, "density_g_per_cm3": 4.01, "volume_Å3_per_atom": 47.41, "magnetic_order": "none", "formation_energy_with_spin_orbit_eV_per_atom": -0.992, "band_gap_with_spin_orbit_eV": 0.0, "states_at_fermi_level_with_spin_orbit_per_eV_per_atom": null, "dimensions_of_bonding": 3, "is_polar": false, "nearest_neighbours_Å": {"Te–Te": 3.03, "K–Te": 3.49, "Cs–Te": 3.71}, "neighbours": {"Cs": "7 Te (5 at 3.71 to 3.85 and 2 at 4.42 Å)", "K": "5 Te (4 at 3.49 and 1 at 3.50 Å)", "Te1": "2 Te at 3.17 Å (146° apart), 1 K at 3.50 Å and 6 Cs (2 at 3.71 and 4 at 4.42 Å)", "Te2": "2 Te at 3.03 Å (180° apart), 2 K at 3.49 Å and 4 Cs (2 at 3.84 and 2 at 3.85 Å)"}, "lowest_mixture_of_other_formulas": [{"formula": "Cs2Te2", "space_group": "Pbam", "share_of_atoms": 0.667, "formation_energy_eV_per_atom": -1.103, "structure_is_from": "the Materials Project"}, {"formula": "K2Te2", "space_group": "Pbam", "share_of_atoms": 0.333, "formation_energy_eV_per_atom": -1.014, "structure_is_by_analogy": true}], "energy_above_that_mixture_meV_per_atom": 79}, "structure": {"cell": {"a": 17.331, "b": 10.816, "c": 6.07}, "sites": [["Cs", "8g", 0.1668, 0.1728, 0.25], ["K", "4c", 0, 0.6338, 0.25], ["Te", "4c", 0, 0.957, 0.25], ["Te", "8e", 0.3393, 0, 0]], "relaxed_in": "r²SCAN+rVV10", "before_relaxation": {"source": "a calculated one from the Alexandria database", "space_group": "Cmcm", "cell": {"a": 17.749, "b": 10.926, "c": 6.176}, "sites": [["Cs", "8g", 0.1667, 0.1711, 0.25], ["K", "4c", 0, 0.6326, 0.25], ["Te", "4c", 0, 0.9576, 0.25], ["Te", "8e", 0.3395, 0, 0]]}}, "notes_on_the_results": {"notes": ["The relaxed crystal is itself among the listed phases, one from Alexandria.", "No moments survive from a start with parallel spins.", "With spin–orbit coupling it has no gap, as the last band that the electrons could fill and the next overlap by at least 0.51 eV. Without it there is none, as they overlap by at least 0.28 eV. The two overlaps come from different k-points, so a change in them needn't all be the coupling's.", "No value is given for the states at the Fermi level or the Sommerfeld coefficient, since the k-mesh may be too coarse for them."], "on_the_method": {"known_error": "On compounds with a large volume per atom in our tests, it missed measured formation enthalpies by 0.06 eV per atom and volumes by 1.7% on average. Its competing phases and elements may have used any of our builds. Put on one zero, their energies agreed within 0.13 meV per atom in nine of ten, but about one magnetic run in fifty ended in another state."}}, "run_times": {"relaxation_and_ground_state": ["The learned potential PET-MAD, first guess at the structure, which DFT may not use (12 atoms): 16 s on 4 vCPUs (AMD EPYC).", "r²SCAN+rVV10 single point, 3 runs (12 atoms): from 14 s (60 k-points, light settings) to 32 s (24 k-points, spin-polarised) on 4 vCPUs, summing to 62 s.", "r²SCAN+rVV10 relaxation (12 atoms, 72 k-points, 7 steps): 38 s on 4 vCPUs (AMD EPYC 9R45).", "r²SCAN+rVV10 relaxation (12 atoms, 150 k-points, 6 steps): 28 s on 16 vCPUs (AMD EPYC).", "r²SCAN+rVV10 single point with band energies (12 atoms, 96 k-points, bands at 86 k-points): 21 s on 16 vCPUs (AMD EPYC).", "r²SCAN+rVV10 single point with density of states (12 atoms, 45 k-points, 360-point k-mesh for the density of states): 33 s on 4 vCPUs (Intel Xeon 6975P-C).", "r²SCAN+rVV10+SOC single point with density of states (12 atoms, 45 k-points, 360-point k-mesh for the density of states): 5 s on one H100 GPU.", "r²SCAN+rVV10+SOC single point with band energies (12 atoms, 45 k-points, bands at 10 k-points): 98 s on 4 vCPUs (Intel Xeon Platinum 8259CL).", "Together these used 30 vCPU-minutes and 5 s of an H100."]}}